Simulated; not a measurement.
{"formula": "Sr3Cr2MoO9", "space_group": "P-3m1", "property": "Bader charges", "method": {"name": "r²SCAN+U (U = 1 eV on Cr and 2.7 eV on Mo), with Bader's analysis of the density", "program": "our DFT code", "known_error": "In our tests on over 100 crystals, our DFT code's and VASP's mean charges of an element differed by 0.01 e in the median, and by about 0.3 e at most, in perchlorates, where our DFT code's match a calculation with all the electrons."}, "notes": ["Sites are numbered by element in the order of the structure's list, and are given only where an element's atoms differ by 0.05 e or more.", "A Bader charge is not an oxidation state: in a salt it's usually smaller, and in an alloy it also counts how the atoms share the space.", "Our own script averages the atoms' charges, and gives any maximum of the density on a bond between two like atoms of a non-metal or metalloid to those atoms.", "The remaining notes are on the crystal's structure and ground state.", "In our tests on oxides, the gap in r²SCAN with a U missed measured ones by 0.5 eV on average, and was about as often too wide as too narrow.", "r²SCAN+U can choose the wrong magnetic order, or give one to a crystal that really has none."], "structure": {"cell": {"a": 5.507, "c": 6.773}, "sites": [["Sr", "1a", 0, 0, 0], ["Sr", "2d", "1/3", "2/3", 0.3117], ["Cr", "2d", "1/3", "2/3", 0.8397], ["Mo", "1b", 0, 0, 0.5], ["O", "3e", 0.5, 0, 0], ["O", "6i", 0.1638, 0.8362, 0.6627]], "relaxed_in": "r²SCAN+U (U = 1 eV on Cr and 2.7 eV on Mo)", "starting_structure": "a calculated one from the Alexandria database"}, "values": {"mean_charges_e": {"Sr": 1.63, "Cr": 1.9, "Mo": 2.85, "O": -1.28}, "charges_of_unlike_sites_e": {"O1": -1.33, "O2": -1.26}, "mean_basin_volumes_Å3": {"Sr": 15.4, "Cr": 7.3, "Mo": 8.2, "O": 12.1}}, "ground_state": {"method": "r²SCAN+U", "program": "our DFT code", "energy_above_hull_meV_per_atom": 0, "magnetic_order": "antiferromagnetic"}, "run_times": {"this_property": ["Our DFT code, r²SCAN+U single point with Bader charges (15 atoms, 288 k-points, spin-polarised): 26 s on 16 vCPUs (AMD EPYC)."]}}